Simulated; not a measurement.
{"material": "Dy on Cd₂SeTe(001)", "family": "semiconductors under one contact", "design": {"semiconductor": "Cd2SeTe", "face": "(001)", "contact": "Dy"}, "name": "Dy on Cd₂SeTe(001)", "semiconductor": "Cd2SeTe", "semiconductor_face": "(001)", "contact": "Dy", "contact_structure": "hcp", "contact_space_group": "P6_3/mmc", "spin": "none, so any magnetic order is left out", "terminating_element": null, "segregated_element": null, "method": "Periodic cells of alternating semiconductor and contact, each with two interfaces and its own orientation of the contact, which takes the strain. The learned potential PET-MAD chose each cell's endings and arrangement. Our DFT code then relaxed all but the semiconductor's middle in r²SCAN (PAW, 480 eV). A barrier joins r²SCAN's Fermi level to the bulk's HSE06 band edges through the electrostatic potential in that middle, with spin–orbit coupling in the valence edge. It and the interface energy are means of the cell's two interfaces. The interface energy is against the bulk semiconductor and the strained contact, whose strain energy is the learned potential's, at the chemical potentials given, which are in the middle of any range that is left free, and against the pure element for any added atoms. That with no reservoir has each cell at the potentials that favour it least, of those that the two crystals allow with the difference between the two mixed elements held as given. A relaxation has settled once its forces are under 0.12 eV/Å and the next step promises under 0.03 eV, or once they are under 0.35 eV/Å and two steps have gained under 0.03 eV.", "check_against_measurements": {"summary": "The calculated electron barriers were compared with 84 published values, for cleanly laid metals and a few silicides on 16 semiconductors, and their difference between two semiconductors under one contact was 0.42 eV off (root mean square), or 0.38 eV without two partly finished cases. Diamond, SiC, GaN and ZnO were then set aside, as their barriers had been 0.6 to 1.2 eV off in separate checks of changing the contact, and on the other eleven it was 0.30 eV off, against 0.58 eV for predicting none, with barriers that were 0.16 eV too low on average, and nearly 0.4 eV on ZnS, ZnTe and CdTe. The difference between two contacts on one III–V crystal was worse than predicting none, and so was that between two nitrides or other such compounds on Si or Ge. On Ge, counting a later comparison, six of the seven contacts that were calculated under 0.35 eV measure 0.49 to 0.60. The ordered alloys, InAs, GaSb, AlSb, AlP, BP, BAs, BeTe, CdSe, the polar faces of CdS, compound contacts on any of these but Si and Ge, hole barriers, interface energies and the effect of changing the face are unchecked.", "properties": {"electron barrier": {"bar": "missed, with an error in a change of 0.42 eV, against a bar of 0.40 and 1.50 for predicting no change, once two partly finished cases are counted", "least_change_taken_as_resolved": "0.45 eV"}}, "failed": {"a barrier's change between two contacts on one III–V crystal": "an error in a change of 0.22 eV, against a bar of 0.40 and 0.17 for predicting no change", "a barrier's change between two nitrides or other such compounds on Si or Ge": "an error in a change of 0.36 eV, against a bar of 0.40 and 0.26 for predicting no change"}}, "known_limit": "Where our DFT code holds a lanthanide's 4f shell in the core, it uses pslibrary's PAW files with an added f projector. That projector was set by agreement with VASP, so a repeat in VASP isn't wholly independent.", "notes": ["the 4f electrons of Dy are held in the core, as for a trivalent atom", "every interface is clean and at 0 K; the search lets the outer 3 to 4 Å of each crystal mix, which for a reactive metal can take up most or all of the contact, as that may be only 11 Å thick", "the search is short and can miss the lowest arrangement, and the barriers have no image lowering or band bending", "the k-mesh is shifted to leave out the zone's centre, so states at a band's very edge aren't sampled; a negative barrier means that the Fermi level lies in the band, and its size is rough", "VASP supplied the band edges' small steps from the k-mesh to the true extrema, and the spin–orbit shift", "the learned potential was given Y in place of Dy", "the two mixed elements' chemical potentials differ as the energies of formation of CdSe and CdTe do, or as nearly as the contact allows", "Cd₂SeTe is an ordered crystal, which stands for the alloy with equal parts", "a parent compound's calculated gap is 0.2 to 0.4 eV too narrow, so this crystal's is probably narrower than the real alloy's"], "caution": "Some of these results are doubtful; see the notes after them.", "electron_barrier_eV": -0.31, "hole_barrier_eV": 1.4, "hse06_band_gap_eV": 1.1, "interface_energy_J_per_m2": -2.85, "interface_energy_with_no_reservoir_J_per_m2": -2.41, "values_are": "means over the cells", "cells_without_a_result": 0, "barrier_standard_error_eV": 0.09, "barrier_standard_error_is": "from the difference between a cell's two interfaces", "chemical_potentials_against_the_elements_eV": {"Cd": -0.55, "Se": -0.95, "Te": -0.55, "Dy": 0.0}, "cells": [{"contact_face": "(0001)", "contact_strains_percent": [5.2, 1.2], "area_angstrom2": 60.8, "formula": "Cd26Dy27Se17Te16", "electron_barrier_eV": -0.32, "hole_barrier_eV": 1.42, "interface_energy_J_per_m2": -2.88, "rough_electron_barriers_at_the_semiconductors_upper_and_lower_faces_from_the_field_in_its_middle_eV": [-0.43, -0.21], "depth_of_the_deepest_atom_whose_bonding_differs_from_the_bulks_angstrom": 4.6, "k_mesh": [4, 4, 1], "largest_force_eV_per_angstrom": 0.074, "relaxation_settled": true, "thickest_mixed_layer_angstrom": 7.9, "contact_atoms": 27, "contact_atoms_over_3.6_angstrom_from_the_semiconductors": 5, "structure_from_the_learned_potential": {"lattice_angstrom": [[4.5, 4.501, 0.0], [-9.0, 4.501, 0.0], [1.204, -1.463, 44.051]], "species": ["Dy", "Dy", "Dy", "Dy", "Dy", "Se", "Se", "Se", "Se", "Cd", "Dy", "Dy", "Dy", "Dy", "Cd", "Te", "Te", "Te", "Cd", "Cd", "Cd", "Se", "Se", "Se", "Cd", "Cd", "Cd", "Te", "Te", "Te", "Cd", "Cd", "Cd", "Se", "Se", "Se", "Cd", "Cd", "Cd", "Te", "Te", "Te", "Cd", "Cd", "Cd", "Se", "Se", "Se", "Cd", "Cd", "Cd", "Te", "Te", "Te", "Cd", "Cd", "Cd", "Se", "Dy", "Se", "Cd", "Cd", "Dy", "Se", "Cd", "Se", "Dy", "Te", "Dy", "Dy", "Te", "Dy", "Dy", "Dy", "Te", "Te", "Dy", "Dy", "Dy", "Dy", "Dy", "Dy", "Dy", "Dy", "Dy", "Dy"], "cartesian_positions_angstrom": [[-1.113, 3.924, -17.142], [-3.813, 6.727, -17.052], [-7.367, 5.671, -16.958], [2.498, 4.75, -16.888], [-4.669, 3.207, -16.92], [0.288, 5.534, -15.231], [-0.465, 1.866, -15.169], [-5.924, 7.098, -14.959], [-6.796, 3.548, -14.909], [-2.707, 5.098, -14.638], [-2.602, 2.369, -13.445], [0.832, 3.554, -13.329], [-4.531, 8.782, -13.266], [-5.392, 5.024, -12.906], [-1.671, 4.925, -11.892], [1.279, 1.574, -11.187], [-4.343, 2.687, -11.118], [-3.845, 6.764, -10.974], [-0.051, 4.223, -9.67], [-4.545, 8.882, -9.159], [-4.474, 4.635, -9.037], [-6.759, 4.501, -7.752], [2.141, 4.49, -7.965], [-2.146, 4.497, -7.81], [-2.25, 6.751, -6.324], [-6.75, 6.751, -6.324], [-2.25, 2.25, -6.324], [0.0, 6.751, -4.631], [-4.5, 6.751, -4.631], [0.0, 2.25, -4.631], [-4.5, 4.501, -2.94], [0.0, 0.0, -2.94], [0.0, 4.501, -2.94], [-6.75, 4.501, -1.47], [2.25, 4.501, -1.47], [-2.25, 4.501, -1.47], [-2.25, 6.751, 0.0], [-6.75, 6.751, 0.0], [-2.25, 2.25, 0.0], [0.0, 6.751, 1.693], [-4.5, 6.751, 1.693], [0.0, 2.25, 1.693], [-4.5, 4.501, 3.384], [0.0, 0.0, 3.384], [0.0, 4.501, 3.384], [-6.75, 4.501, 4.854], [2.25, 4.501, 4.854], [-2.25, 4.501, 4.854], [-2.25, 6.751, 6.324], [-6.75, 6.751, 6.324], [-2.25, 2.25, 6.324], [0.014, 6.992, 8.098], [-4.518, 6.426, 8.078], [-0.014, 2.459, 7.964], [0.169, 0.01, 9.05], [-0.136, 4.684, 9.73], [-4.745, 2.792, 11.261], [2.213, 3.703, 11.126], [-4.572, 6.456, 11.115], [-7.282, 4.169, 11.27], [-2.312, 4.44, 11.416], [-3.675, 0.746, 13.067], [1.19, 1.854, 12.984], [-1.283, 2.878, 13.474], [2.206, 5.626, 15.716], [-5.191, 6.057, 13.8], [-3.836, 3.67, 14.322], [-1.839, 6.578, 15.422], [-0.315, 4.021, 15.901], [-4.704, 7.427, 16.154], [1.019, 1.287, 16.163], [-1.337, 1.187, 18.543], [-4.908, 2.852, 18.102], [2.409, 1.993, 18.812], [-0.084, 4.314, 18.94], [-3.447, 7.692, 19.017], [-2.722, 5.076, 20.785], [1.004, 6.058, 21.372], [3.714, 3.512, 21.56], [-6.192, 4.257, 21.429], [0.157, 2.493, 21.561], [-1.078, 6.688, 24.157], [-2.024, 3.227, 24.128], [0.791, 0.391, 24.286], [-4.638, 5.81, 24.182], [1.688, 4.13, 24.303]]}, "structure_relaxed_in_r2scan": {"lattice_angstrom": [[4.5, 4.501, 0.0], [-9.0, 4.501, 0.0], [1.154, -1.44, 43.945]], "species": ["Dy", "Dy", "Dy", "Dy", "Dy", "Se", "Se", "Se", "Se", "Cd", "Dy", "Dy", "Dy", "Dy", "Cd", "Te", "Te", "Te", "Cd", "Cd", "Cd", "Se", "Se", "Se", "Cd", "Cd", "Cd", "Te", "Te", "Te", "Cd", "Cd", "Cd", "Se", "Se", "Se", "Cd", "Cd", "Cd", "Te", "Te", "Te", "Cd", "Cd", "Cd", "Se", "Se", "Se", "Cd", "Cd", "Cd", "Te", "Te", "Te", "Cd", "Cd", "Cd", "Se", "Dy", "Se", "Cd", "Cd", "Dy", "Se", "Cd", "Se", "Dy", "Te", "Dy", "Dy", "Te", "Dy", "Dy", "Dy", "Te", "Te", "Dy", "Dy", "Dy", "Dy", "Dy", "Dy", "Dy", "Dy", "Dy", "Dy"], "cartesian_positions_angstrom": [[-1.079, 3.913, -17.136], [-3.822, 6.72, -16.991], [-7.357, 5.668, -16.892], [2.499, 4.737, -16.917], [-4.672, 3.21, -16.906], [0.329, 5.547, -15.221], [-0.476, 1.86, -15.166], [-5.929, 7.116, -14.932], [-6.791, 3.519, -14.869], [-2.664, 5.07, -14.637], [-2.571, 2.343, -13.422], [0.826, 3.548, -13.348], [-4.519, 8.795, -13.303], [-5.352, 5.02, -12.952], [-1.768, 4.901, -11.857], [1.284, 1.555, -11.211], [-4.342, 2.715, -11.126], [-3.895, 6.79, -10.943], [-0.047, 4.225, -9.744], [-4.572, 8.924, -9.161], [-4.456, 4.62, -9.036], [-6.753, 4.505, -7.734], [2.127, 4.493, -7.912], [-2.149, 4.505, -7.766], [-2.25, 6.751, -6.324], [-6.75, 6.751, -6.324], [-2.25, 2.25, -6.324], [0.0, 6.751, -4.631], [-4.5, 6.751, -4.631], [0.0, 2.25, -4.631], [-4.5, 4.501, -2.94], [0.0, 0.0, -2.94], [0.0, 4.501, -2.94], [-6.75, 4.501, -1.47], [2.25, 4.501, -1.47], [-2.25, 4.501, -1.47], [-2.25, 6.751, 0.0], [-6.75, 6.751, 0.0], [-2.25, 2.25, 0.0], [0.0, 6.751, 1.693], [-4.5, 6.751, 1.693], [0.0, 2.25, 1.693], [-4.5, 4.501, 3.384], [0.0, 0.0, 3.384], [0.0, 4.501, 3.384], [-6.75, 4.501, 4.854], [2.25, 4.501, 4.854], [-2.25, 4.501, 4.854], [-2.25, 6.751, 6.324], [-6.75, 6.751, 6.324], [-2.25, 2.25, 6.324], [0.018, 7.008, 8.052], [-4.518, 6.464, 8.061], [-0.003, 2.454, 7.938], [0.115, 0.037, 9.105], [-0.272, 4.706, 9.687], [-4.792, 2.72, 11.379], [2.206, 3.705, 11.132], [-4.573, 6.5, 11.14], [-7.274, 4.188, 11.275], [-2.368, 4.384, 11.396], [-3.555, 0.748, 13.1], [1.245, 1.866, 13.017], [-1.241, 2.965, 13.462], [2.292, 5.627, 15.729], [-5.147, 6.027, 13.808], [-3.815, 3.618, 14.393], [-1.795, 6.6, 15.498], [-0.218, 4.061, 15.953], [-4.698, 7.345, 16.214], [0.962, 1.248, 16.147], [-1.386, 1.178, 18.578], [-4.913, 2.927, 18.218], [2.407, 1.916, 18.823], [-0.104, 4.32, 18.969], [-3.465, 7.706, 19.061], [-2.742, 5.067, 20.728], [0.988, 6.099, 21.374], [3.663, 3.566, 21.561], [-6.198, 4.24, 21.427], [0.159, 2.477, 21.577], [-1.105, 6.684, 24.132], [-2.068, 3.251, 24.093], [0.79, 0.406, 24.243], [-4.651, 5.812, 24.122], [1.672, 4.177, 24.236]]}}, {"contact_face": "(0001)", "contact_strains_percent": [1.2, -2.6], "area_angstrom2": 101.3, "formula": "Cd45Dy40Se26Te28", "electron_barrier_eV": -0.25, "hole_barrier_eV": 1.34, "interface_energy_J_per_m2": -2.84, "depth_of_the_deepest_atom_whose_bonding_differs_from_the_bulks_angstrom": 4.8, "k_mesh": [4, 2, 1], "largest_force_eV_per_angstrom": 0.061, "relaxation_settled": true, "thickest_mixed_layer_angstrom": 7.7, "contact_atoms": 40, "contact_atoms_over_3.6_angstrom_from_the_semiconductors": 5, "structure_from_the_learned_potential": {"lattice_angstrom": [[4.5, 4.501, 0.0], [-13.501, 9.002, 0.0], [-3.36, -1.053, 42.139]], "species": ["Se", "Te", "Dy", "Dy", "Dy", "Dy", "Dy", "Dy", "Dy", "Se", "Se", "Se", "Se", "Dy", "Cd", "Dy", "Dy", "Dy", "Dy", "Dy", "Dy", "Se", "Te", "Te", "Dy", "Cd", "Cd", "Cd", "Te", "Dy", "Te", "Cd", "Te", "Cd", "Cd", "Cd", "Cd", "Cd", "Se", "Se", "Se", "Se", "Se", "Cd", "Cd", "Cd", "Cd", "Cd", "Te", "Te", "Te", "Te", "Te", "Cd", "Cd", "Cd", "Cd", "Cd", "Se", "Se", "Se", "Se", "Se", "Cd", "Cd", "Cd", "Cd", "Cd", "Te", "Te", "Te", "Te", "Te", "Cd", "Cd", "Cd", "Cd", "Cd", "Se", "Se", "Se", "Se", "Se", "Cd", "Cd", "Cd", "Cd", "Cd", "Te", "Te", "Te", "Te", "Te", "Cd", "Cd", "Cd", "Cd", "Cd", "Cd", "Se", "Se", "Dy", "Se", "Cd", "Cd", "Se", "Dy", "Cd", "Se", "Te", "Dy", "Dy", "Dy", "Dy", "Te", "Te", "Cd", "Te", "Te", "Te", "Te", "Dy", "Dy", "Dy", "Dy", "Dy", "Dy", "Dy", "Dy", "Dy", "Dy", "Dy", "Dy", "Dy", "Dy", "Dy", "Dy", "Dy", "Dy"], "cartesian_positions_angstrom": [[1.628, 4.576, -18.611], [-2.052, 3.845, -18.309], [-3.937, 6.35, -17.912], [0.371, 1.822, -17.96], [-0.412, 6.977, -17.925], [-9.508, 11.827, -17.937], [-6.646, 9.038, -17.764], [-7.532, 5.442, -17.793], [-10.448, 8.285, -17.625], [-5.326, 4.683, -16.148], [-7.477, 11.056, -15.935], [-4.41, 8.298, -15.919], [-8.171, 7.591, -15.855], [1.188, 4.777, -15.712], [-11.106, 10.982, -15.463], [-2.722, 3.711, -15.184], [-13.147, 8.874, -14.804], [-1.924, 7.156, -14.493], [-5.236, 10.435, -14.318], [-5.986, 6.76, -14.178], [-8.797, 9.594, -13.732], [-0.668, 4.73, -13.474], [-1.745, 1.285, -13.148], [-4.574, 4.445, -12.75], [1.412, 2.852, -12.66], [-11.385, 7.926, -12.49], [-3.768, 7.553, -11.929], [-6.167, 9.016, -11.9], [-8.333, 7.014, -11.725], [-2.136, 3.817, -11.112], [-9.4, 11.273, -11.112], [-1.252, 6.822, -11.009], [0.216, 2.442, -10.012], [-4.617, 8.596, -9.444], [-8.944, 8.976, -9.415], [0.48, 5.308, -9.366], [-8.882, 13.27, -9.138], [-4.606, 3.772, -8.811], [-11.097, 8.918, -7.845], [-6.925, 4.526, -7.828], [-6.795, 8.995, -7.858], [2.396, 4.527, -7.723], [-2.226, 4.543, -7.964], [-6.75, 11.252, -6.324], [-2.25, 6.751, -6.324], [-6.75, 6.751, -6.324], [-11.251, 11.252, -6.324], [-2.25, 2.25, -6.324], [-9.0, 6.751, -4.631], [0.0, 6.751, -4.631], [-4.5, 6.751, -4.631], [-9.0, 11.252, -4.631], [0.0, 2.25, -4.631], [-9.0, 9.002, -2.94], [-4.5, 4.501, -2.94], [-4.5, 9.002, -2.94], [0.0, 0.0, -2.94], [0.0, 4.501, -2.94], [-11.251, 9.002, -1.47], [-6.75, 4.501, -1.47], [-6.75, 9.002, -1.47], [2.25, 4.501, -1.47], [-2.25, 4.501, -1.47], [-6.75, 11.252, 0.0], [-2.25, 6.751, 0.0], [-6.75, 6.751, 0.0], [-11.251, 11.252, 0.0], [-2.25, 2.25, 0.0], [-9.0, 6.751, 1.693], [0.0, 6.751, 1.693], [-4.5, 6.751, 1.693], [-9.0, 11.252, 1.693], [0.0, 2.25, 1.693], [-9.0, 9.002, 3.384], [-4.5, 4.501, 3.384], [-4.5, 9.002, 3.384], [0.0, 0.0, 3.384], [0.0, 4.501, 3.384], [-11.251, 9.002, 4.854], [-6.75, 4.501, 4.854], [-6.75, 9.002, 4.854], [2.25, 4.501, 4.854], [-2.25, 4.501, 4.854], [-6.75, 11.252, 6.324], [-2.25, 6.751, 6.324], [-6.75, 6.751, 6.324], [-11.251, 11.252, 6.324], [-2.25, 2.25, 6.324], [-9.079, 6.575, 8.115], [0.019, 6.747, 8.118], [-4.5, 6.395, 7.897], [-8.97, 11.414, 8.051], [0.021, 2.258, 8.1], [-3.848, 8.387, 9.631], [-8.633, 9.064, 9.394], [-0.813, 4.51, 9.635], [-13.257, 9.104, 9.849], [-3.764, 4.364, 9.956], [-6.393, 5.236, 10.92], [-10.8, 8.982, 11.083], [-6.592, 8.316, 11.014], [-5.36, 10.808, 11.276], [2.956, 4.37, 11.959], [-1.704, 4.478, 12.275], [-4.199, 5.868, 12.513], [0.007, 7.137, 12.879], [-10.335, 10.862, 13.061], [-0.1, 2.0, 12.989], [-8.108, 5.6, 13.263], [-7.386, 10.802, 13.634], [-6.535, 7.828, 13.996], [0.961, 4.67, 14.01], [-2.427, 7.667, 14.272], [-3.195, 3.837, 15.007], [-11.072, 11.474, 15.938], [-1.382, 1.687, 15.888], [-7.062, 11.944, 16.254], [-5.588, 5.19, 16.091], [-8.518, 8.226, 16.469], [-4.659, 8.622, 16.294], [-1.068, 5.629, 16.268], [-7.641, 5.665, 18.382], [0.724, 1.156, 18.208], [-9.172, 11.294, 18.51], [-6.536, 9.017, 18.697], [-10.199, 8.002, 18.98], [-0.642, 7.584, 18.533], [1.606, 4.691, 18.139], [-3.946, 6.38, 18.391], [-1.739, 3.58, 18.495], [-0.499, 5.203, 21.285], [-1.338, 1.618, 21.129], [-2.726, 7.919, 21.199], [-3.76, 4.077, 21.351], [-4.998, 10.482, 21.543], [-6.024, 6.882, 21.353], [-12.241, 8.456, 21.595], [-8.56, 9.54, 21.605], [2.213, 2.809, 21.214]]}, "structure_relaxed_in_r2scan": {"lattice_angstrom": [[4.5, 4.501, 0.0], [-13.501, 9.002, 0.0], [-3.398, -1.072, 42.031]], "species": ["Se", "Te", "Dy", "Dy", "Dy", "Dy", "Dy", "Dy", "Dy", "Se", "Se", "Se", "Se", "Dy", "Cd", "Dy", "Dy", "Dy", "Dy", "Dy", "Dy", "Se", "Te", "Te", "Dy", "Cd", "Cd", "Cd", "Te", "Dy", "Te", "Cd", "Te", "Cd", "Cd", "Cd", "Cd", "Cd", "Se", "Se", "Se", "Se", "Se", "Cd", "Cd", "Cd", "Cd", "Cd", "Te", "Te", "Te", "Te", "Te", "Cd", "Cd", "Cd", "Cd", "Cd", "Se", "Se", "Se", "Se", "Se", "Cd", "Cd", "Cd", "Cd", "Cd", "Te", "Te", "Te", "Te", "Te", "Cd", "Cd", "Cd", "Cd", "Cd", "Se", "Se", "Se", "Se", "Se", "Cd", "Cd", "Cd", "Cd", "Cd", "Te", "Te", "Te", "Te", "Te", "Cd", "Cd", "Cd", "Cd", "Cd", "Cd", "Se", "Se", "Dy", "Se", "Cd", "Cd", "Se", "Dy", "Cd", "Se", "Te", "Dy", "Dy", "Dy", "Dy", "Te", "Te", "Cd", "Te", "Te", "Te", "Te", "Dy", "Dy", "Dy", "Dy", "Dy", "Dy", "Dy", "Dy", "Dy", "Dy", "Dy", "Dy", "Dy", "Dy", "Dy", "Dy", "Dy", "Dy"], "cartesian_positions_angstrom": [[1.656, 4.545, -18.58], [-2.013, 3.816, -18.204], [-3.954, 6.375, -17.844], [0.407, 1.762, -17.911], [-0.448, 6.916, -17.892], [-9.483, 11.785, -17.89], [-6.643, 9.026, -17.747], [-7.528, 5.481, -17.794], [-10.451, 8.266, -17.555], [-5.353, 4.631, -16.169], [-7.439, 11.027, -15.848], [-4.418, 8.349, -15.886], [-8.164, 7.596, -15.789], [1.282, 4.765, -15.728], [-11.073, 10.966, -15.402], [-2.688, 3.688, -15.204], [-13.094, 8.854, -14.758], [-1.98, 7.168, -14.453], [-5.206, 10.446, -14.27], [-5.903, 6.716, -14.246], [-8.793, 9.583, -13.676], [-0.717, 4.828, -13.486], [-1.745, 1.303, -13.175], [-4.518, 4.414, -12.853], [1.314, 2.982, -12.682], [-11.362, 7.731, -12.382], [-3.724, 7.361, -11.774], [-6.09, 8.985, -11.835], [-8.231, 6.929, -11.721], [-2.246, 4.111, -10.872], [-9.516, 11.326, -11.129], [-1.08, 7.071, -10.752], [0.085, 2.425, -10.084], [-4.664, 8.444, -9.338], [-8.912, 8.943, -9.527], [0.38, 5.241, -9.234], [-8.886, 13.285, -9.12], [-4.77, 5.04, -9.284], [-11.068, 8.914, -7.868], [-6.984, 4.514, -7.768], [-6.857, 9.007, -7.826], [2.403, 4.505, -7.68], [-2.15, 4.51, -7.854], [-6.75, 11.252, -6.324], [-2.25, 6.751, -6.324], [-6.75, 6.751, -6.324], [-11.251, 11.252, -6.324], [-2.25, 2.25, -6.324], [-9.0, 6.751, -4.631], [0.0, 6.751, -4.631], [-4.5, 6.751, -4.631], [-9.0, 11.252, -4.631], [0.0, 2.25, -4.631], [-9.0, 9.002, -2.94], [-4.5, 4.501, -2.94], [-4.5, 9.002, -2.94], [0.0, 0.0, -2.94], [0.0, 4.501, -2.94], [-11.251, 9.002, -1.47], [-6.75, 4.501, -1.47], [-6.75, 9.002, -1.47], [2.25, 4.501, -1.47], [-2.25, 4.501, -1.47], [-6.75, 11.252, 0.0], [-2.25, 6.751, 0.0], [-6.75, 6.751, 0.0], [-11.251, 11.252, 0.0], [-2.25, 2.25, 0.0], [-9.0, 6.751, 1.693], [0.0, 6.751, 1.693], [-4.5, 6.751, 1.693], [-9.0, 11.252, 1.693], [0.0, 2.25, 1.693], [-9.0, 9.002, 3.384], [-4.5, 4.501, 3.384], [-4.5, 9.002, 3.384], [0.0, 0.0, 3.384], [0.0, 4.501, 3.384], [-11.251, 9.002, 4.854], [-6.75, 4.501, 4.854], [-6.75, 9.002, 4.854], [2.25, 4.501, 4.854], [-2.25, 4.501, 4.854], [-6.75, 11.252, 6.324], [-2.25, 6.751, 6.324], [-6.75, 6.751, 6.324], [-11.251, 11.252, 6.324], [-2.25, 2.25, 6.324], [-9.072, 6.58, 8.073], [0.036, 6.814, 8.104], [-4.492, 6.416, 7.878], [-8.976, 11.419, 8.038], [0.022, 2.284, 8.077], [-3.964, 8.416, 9.667], [-8.732, 9.057, 9.403], [-0.816, 4.564, 9.618], [-13.348, 9.125, 9.852], [-3.822, 4.462, 10.054], [-6.478, 5.199, 11.0], [-10.884, 8.982, 11.06], [-6.657, 8.338, 10.97], [-5.429, 10.812, 11.266], [2.87, 4.372, 11.927], [-1.741, 4.598, 12.215], [-4.271, 5.966, 12.529], [-0.106, 7.048, 12.814], [-10.451, 10.87, 13.049], [-0.213, 2.065, 12.868], [-8.235, 5.724, 13.307], [-7.484, 10.815, 13.603], [-6.566, 7.862, 13.96], [0.887, 4.624, 14.014], [-2.488, 7.798, 14.22], [-3.202, 3.87, 14.803], [-11.1, 11.452, 15.962], [-1.525, 1.691, 15.857], [-6.986, 11.633, 16.303], [-5.529, 5.089, 16.154], [-8.522, 8.234, 16.49], [-4.699, 8.584, 16.326], [-1.218, 5.641, 16.212], [-7.614, 5.633, 18.372], [0.682, 1.224, 18.216], [-9.164, 11.364, 18.538], [-6.578, 9.065, 18.734], [-10.22, 8.02, 18.972], [-0.655, 7.459, 18.541], [1.631, 4.69, 18.23], [-3.95, 6.364, 18.428], [-1.748, 3.608, 18.454], [-0.566, 5.165, 21.262], [-1.321, 1.659, 21.086], [-2.703, 7.907, 21.198], [-3.802, 4.02, 21.298], [-4.964, 10.461, 21.479], [-6.019, 6.892, 21.333], [-12.313, 8.386, 21.521], [-8.567, 9.529, 21.561], [2.221, 2.756, 21.203]]}}, {"contact_face": "(10-10)", "contact_strains_percent": [6.7, -6.6], "area_angstrom2": 81.0, "formula": "Cd32Dy36Se22Te18", "electron_barrier_eV": -0.36, "hole_barrier_eV": 1.45, "interface_energy_J_per_m2": -2.84, "rough_electron_barriers_at_the_semiconductors_upper_and_lower_faces_from_the_field_in_its_middle_eV": [-0.6, -0.11], "depth_of_the_deepest_atom_whose_bonding_differs_from_the_bulks_angstrom": 3.5, "k_mesh": [4, 2, 1], "largest_force_eV_per_angstrom": 0.106, "relaxation_settled": true, "thickest_mixed_layer_angstrom": 7.9, "contact_atoms": 36, "contact_atoms_over_3.6_angstrom_from_the_semiconductors": 5, "structure_from_the_learned_potential": {"lattice_angstrom": [[4.5, 4.501, 0.0], [-9.0, 9.002, 0.0], [1.912, -2.123, 41.317]], "species": ["Se", "Cd", "Dy", "Dy", "Dy", "Cd", "Cd", "Se", "Dy", "Dy", "Dy", "Se", "Se", "Dy", "Te", "Dy", "Se", "Dy", "Te", "Dy", "Te", "Te", "Cd", "Te", "Cd", "Cd", "Cd", "Cd", "Se", "Se", "Se", "Se", "Cd", "Cd", "Cd", "Cd", "Te", "Te", "Te", "Te", "Cd", "Cd", "Cd", "Cd", "Se", "Se", "Se", "Se", "Cd", "Cd", "Cd", "Cd", "Te", "Te", "Te", "Te", "Cd", "Cd", "Cd", "Cd", "Se", "Se", "Se", "Se", "Cd", "Cd", "Cd", "Cd", "Te", "Te", "Te", "Te", "Cd", "Cd", "Dy", "Dy", "Cd", "Se", "Cd", "Se", "Se", "Dy", "Dy", "Dy", "Te", "Dy", "Dy", "Dy", "Se", "Dy", "Dy", "Dy", "Dy", "Dy", "Dy", "Se", "Dy", "Dy", "Dy", "Dy", "Dy", "Dy", "Dy", "Dy", "Dy", "Dy", "Dy", "Dy"], "cartesian_positions_angstrom": [[-5.38, 12.387, -19.931], [-3.17, 2.625, -18.976], [-4.988, 9.65, -18.753], [-3.894, 6.163, -18.209], [2.374, 4.535, -17.426], [-0.441, 2.92, -17.123], [-2.076, 8.777, -17.087], [-5.555, 7.796, -16.549], [-3.374, 3.593, -16.061], [-7.405, 9.826, -16.203], [-1.048, 5.845, -16.024], [-4.926, 11.566, -16.254], [1.644, 5.527, -14.732], [-4.17, 6.798, -14.327], [-1.52, 8.572, -14.174], [-0.557, 2.763, -13.94], [-2.402, 4.754, -13.656], [3.202, 3.317, -13.563], [-7.611, 9.54, -13.261], [-0.928, 6.403, -11.967], [0.854, 3.952, -11.5], [-3.877, 6.981, -11.243], [-1.593, 9.593, -11.171], [-4.174, 11.091, -11.162], [-4.541, 8.943, -9.272], [-0.051, 8.072, -9.267], [-4.492, 12.979, -9.15], [0.011, 5.276, -9.003], [-2.282, 9.023, -7.815], [-6.756, 9.003, -7.852], [2.327, 4.493, -7.804], [-2.327, 4.467, -7.875], [-2.25, 6.751, -6.324], [-2.25, 11.252, -6.324], [-6.75, 11.252, -6.324], [2.25, 6.751, -6.324], [0.0, 6.751, -4.631], [-4.5, 6.751, -4.631], [-4.5, 11.252, -4.631], [0.0, 2.25, -4.631], [0.0, 9.002, -2.94], [-4.5, 9.002, -2.94], [0.0, 0.0, -2.94], [0.0, 4.501, -2.94], [-2.25, 9.002, -1.47], [-6.75, 9.002, -1.47], [2.25, 4.501, -1.47], [-2.25, 4.501, -1.47], [-2.25, 6.751, 0.0], [-2.25, 11.252, 0.0], [-6.75, 11.252, 0.0], [2.25, 6.751, 0.0], [0.0, 6.751, 1.693], [-4.5, 6.751, 1.693], [-4.5, 11.252, 1.693], [0.0, 2.25, 1.693], [0.0, 9.002, 3.384], [-4.5, 9.002, 3.384], [0.0, 0.0, 3.384], [0.0, 4.501, 3.384], [-2.25, 9.002, 4.854], [-6.75, 9.002, 4.854], [2.25, 4.501, 4.854], [-2.25, 4.501, 4.854], [-2.25, 6.751, 6.324], [-2.25, 11.252, 6.324], [-6.75, 11.252, 6.324], [2.25, 6.751, 6.324], [0.041, 6.296, 8.174], [-4.518, 7.083, 7.957], [-4.587, 11.462, 8.135], [0.064, 2.45, 8.087], [-0.013, 9.014, 8.809], [-5.167, 8.63, 10.479], [2.251, 2.253, 10.241], [-1.703, 1.415, 10.229], [-8.026, 7.902, 10.824], [-2.314, 9.04, 10.227], [0.909, 4.752, 12.47], [-2.515, 4.068, 10.665], [0.284, 1.778, 12.356], [-1.286, 6.616, 11.122], [-2.801, 9.888, 12.782], [3.684, 3.716, 13.308], [-4.206, 6.798, 12.891], [-2.242, 3.624, 13.391], [0.24, 5.908, 15.255], [-6.326, 8.91, 13.74], [-0.732, 7.936, 13.53], [-2.816, 7.559, 15.593], [-3.91, 10.99, 16.066], [-1.385, 0.197, 16.579], [-2.09, 3.892, 16.808], [-5.002, 5.261, 15.654], [0.697, 2.527, 15.163], [-5.555, 8.024, 16.519], [-6.188, 6.306, 18.966], [1.75, 0.76, 18.096], [0.649, 4.22, 18.588], [-0.59, 7.431, 18.338], [-3.913, 8.551, 18.988], [3.902, 3.0, 19.742], [-1.476, 1.939, 19.574], [-2.864, 5.17, 19.954], [-6.412, 8.632, 21.534], [1.037, 2.77, 21.852], [0.254, 6.272, 21.448], [-5.334, 5.202, 22.51]]}, "structure_relaxed_in_r2scan": {"lattice_angstrom": [[4.5, 4.501, 0.0], [-9.0, 9.002, 0.0], [1.743, -2.113, 41.159]], "species": ["Se", "Cd", "Dy", "Dy", "Dy", "Cd", "Cd", "Se", "Dy", "Dy", "Dy", "Se", "Se", "Dy", "Te", "Dy", "Se", "Dy", "Te", "Dy", "Te", "Te", "Cd", "Te", "Cd", "Cd", "Cd", "Cd", "Se", "Se", "Se", "Se", "Cd", "Cd", "Cd", "Cd", "Te", "Te", "Te", "Te", "Cd", "Cd", "Cd", "Cd", "Se", "Se", "Se", "Se", "Cd", "Cd", "Cd", "Cd", "Te", "Te", "Te", "Te", "Cd", "Cd", "Cd", "Cd", "Se", "Se", "Se", "Se", "Cd", "Cd", "Cd", "Cd", "Te", "Te", "Te", "Te", "Cd", "Cd", "Dy", "Dy", "Cd", "Se", "Cd", "Se", "Se", "Dy", "Dy", "Dy", "Te", "Dy", "Dy", "Dy", "Se", "Dy", "Dy", "Dy", "Dy", "Dy", "Dy", "Se", "Dy", "Dy", "Dy", "Dy", "Dy", "Dy", "Dy", "Dy", "Dy", "Dy", "Dy", "Dy"], "cartesian_positions_angstrom": [[-5.265, 12.491, -19.82], [-2.923, 2.575, -19.008], [-4.946, 9.787, -18.58], [-3.763, 6.294, -18.296], [2.369, 4.429, -17.34], [-0.389, 2.872, -17.095], [-2.031, 8.975, -17.089], [-5.568, 7.737, -16.583], [-3.38, 3.712, -16.215], [-7.446, 9.675, -16.161], [-0.959, 5.887, -16.158], [-5.002, 11.48, -16.051], [1.678, 5.651, -14.702], [-4.087, 6.898, -14.368], [-1.47, 8.662, -14.19], [-0.588, 2.769, -13.999], [-2.317, 4.868, -13.759], [3.123, 3.329, -13.484], [-7.654, 9.549, -13.212], [-0.945, 6.491, -11.933], [0.783, 3.963, -11.514], [-3.883, 7.028, -11.28], [-1.54, 9.529, -11.189], [-4.165, 11.123, -11.125], [-4.54, 8.955, -9.296], [-0.104, 8.111, -9.218], [-4.496, 13.004, -9.128], [-0.025, 5.312, -9.013], [-2.341, 9.016, -7.742], [-6.751, 9.002, -7.826], [2.308, 4.489, -7.787], [-2.353, 4.465, -7.827], [-2.25, 6.751, -6.324], [-2.25, 11.252, -6.324], [-6.75, 11.252, -6.324], [2.25, 6.751, -6.324], [0.0, 6.751, -4.631], [-4.5, 6.751, -4.631], [-4.5, 11.252, -4.631], [0.0, 2.25, -4.631], [0.0, 9.002, -2.94], [-4.5, 9.002, -2.94], [0.0, 0.0, -2.94], [0.0, 4.501, -2.94], [-2.25, 9.002, -1.47], [-6.75, 9.002, -1.47], [2.25, 4.501, -1.47], [-2.25, 4.501, -1.47], [-2.25, 6.751, 0.0], [-2.25, 11.252, 0.0], [-6.75, 11.252, 0.0], [2.25, 6.751, 0.0], [0.0, 6.751, 1.693], [-4.5, 6.751, 1.693], [-4.5, 11.252, 1.693], [0.0, 2.25, 1.693], [0.0, 9.002, 3.384], [-4.5, 9.002, 3.384], [0.0, 0.0, 3.384], [0.0, 4.501, 3.384], [-2.25, 9.002, 4.854], [-6.75, 9.002, 4.854], [2.25, 4.501, 4.854], [-2.25, 4.501, 4.854], [-2.25, 6.751, 6.324], [-2.25, 11.252, 6.324], [-6.75, 11.252, 6.324], [2.25, 6.751, 6.324], [0.054, 6.281, 8.119], [-4.512, 7.045, 7.954], [-4.559, 11.112, 8.026], [0.05, 2.154, 8.144], [-0.025, 8.995, 8.836], [-5.291, 8.587, 10.523], [2.367, 2.347, 10.216], [-1.578, 1.559, 10.546], [-8.184, 7.919, 10.71], [-2.325, 8.958, 10.246], [0.855, 4.667, 12.481], [-2.556, 4.164, 10.791], [0.632, 1.692, 12.42], [-1.13, 6.62, 11.054], [-2.855, 9.864, 12.77], [3.688, 3.676, 13.29], [-4.319, 6.848, 12.997], [-2.484, 4.258, 13.598], [0.376, 6.006, 15.21], [-6.352, 8.959, 13.836], [-0.887, 7.865, 13.561], [-2.773, 7.394, 15.785], [-4.026, 10.885, 16.093], [-1.421, 0.037, 16.521], [-2.264, 3.968, 16.803], [-5.236, 5.351, 15.653], [0.437, 2.624, 15.138], [-5.516, 8.125, 16.523], [-6.363, 6.44, 18.91], [1.702, 0.812, 18.014], [0.589, 4.398, 18.433], [-0.49, 7.695, 18.538], [-3.956, 8.608, 19.004], [3.777, 3.032, 19.595], [-1.411, 1.971, 19.391], [-2.756, 5.439, 19.778], [-6.54, 8.59, 21.449], [0.992, 2.765, 21.723], [0.477, 6.191, 21.417], [-5.219, 5.1, 22.096]]}}], "notes_on_the_results": {"notes": ["in cells 1, 2 and 3 the two interfaces together are rich in the semiconductor's anions, as the search could choose among a face's endings and add atoms; a real contact with fewer to draw on could have another barrier", "at electron barriers under 0.14 eV the Fermi level is inside r²SCAN's own conduction band, whose electrons may hold the barrier up", "in all of its cells the two crystals have mixed, so the interface isn't abrupt: the barrier there is that of the mixed layer found, and not of the contact's own crystal and face, and the interface energy includes the heat of that reaction, as far as this thin cell and short search let it go", "the search could add or remove atoms at the chemical potentials given, as if from a reservoir, and the interface energy includes what that gained; had the two crystals been their only source, with pure elements left over or the alloy's proportions shifted, the same cells would give −2.41 J/m², or less if those elements reacted in turn", "along (001) this ordered alloy is a stack of pure planes, and the search tried only three of each face's four endings, so which parent compound's layer meets the contact, and a surplus of up to a plane, may come from that limit or from only a slight preference"]}, "run_times": ["structure search with the learned potential PET-MAD, 3 runs (86 to 139 atoms): 476 to 894 s each on 16 vCPUs (AMD EPYC).", "r²SCAN relaxation in our DFT code, 3 runs (86 to 139 atoms): 120 to 704 s each on 16 vCPUs (AMD EPYC, Intel Xeon).", "r²SCAN single point in our DFT code (86 atoms): 576 s on 16 vCPUs (AMD EPYC).", "r²SCAN single point in our DFT code (139 atoms): 155 s on 60 vCPUs (Intel Xeon).", "r²SCAN single point in our DFT code (108 atoms): 176 s on 16 vCPUs (Intel Xeon)."]}